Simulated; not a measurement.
{"formula": "MnNpBr6", "space_group": "R-3", "property": "Mössbauer parameters", "of": {"nucleus": "237Np"}, "method": {"name": "r²SCAN", "program": "dft", "known_error": "In our tests its isomer shifts missed 6 measured ones by 6 mm/s on average, of a range of 92."}, "notes": ["The parameters are for atoms at rest. They are calculated with harder PAW data than usual. Velocities are for the γ ray of 59.54 keV. They are calculated without the U, on the structure and in the magnetic order that r²SCAN+U gave. The coupling is eQVzz, for the ground level's tabulated quadrupole moment Q of +3886 mb (Stone, IAEA, INDC(NDS)-0833, 2021).", "The isomer shift is against NpAl₂, from the density at the nucleus by a straight line that is fitted to the measured shifts of 6 sites. So few sites, of which only one is in a metal, make the known error itself unsure. The one of Np(VI) was missed by 16 mm/s when it was left out of the fit. We haven't compared this nucleus's calculated couplings with measured ones.", "Spin–orbit coupling is left out, which can move the gradients at and beside Np. In our tests it moved some heavy elements' by next to nothing, and Bi's in Bi₂Se₃ by over half.", "The gradients are those of the magnetic state, whose order, uneven filling of the orbitals or slight distortion can give a site a gradient or an asymmetry that the structure's symmetry forbids.", "The remaining notes are on the crystal's structure and ground state.", "The ground state's moments on neptunium are the spins alone, without the orbital moments that spin–orbit coupling brings. The real moments on neptunium, and their order, may be quite different, or they may vanish.", "In our tests on five chlorides and bromides, the gap in r²SCAN with a U was up to 1.5 eV too narrow.", "r²SCAN+U can choose the wrong magnetic order, or give one to a crystal that really has none."], "caution": "The crystal's structure or ground state is in some doubt; see the notes after the results.", "structure": {"cell": {"a": 6.82, "c": 18.824}, "sites": [["Mn", "3a", 0, 0, 0], ["Np", "3b", 0, 0, 0.5], ["Br", "18f", 0.0049, 0.3437, 0.7483]], "relaxed_in": "r²SCAN+U (U = 1.7 eV on Mn and 1 eV on Np)", "starting_structure": "a calculated one from the Alexandria database"}, "values": {"sites": {"Np": {"isomer_shift_mm_per_s": 0, "quadrupole_coupling_mm_per_s": null}}}, "ground_state": {"method": "r²SCAN+U", "program": "dft", "energy_above_hull_meV_per_atom": 14, "magnetic_order": "ferromagnetic"}, "notes_on_the_results": {"notes": ["At Np the calculation gives a quadrupole coupling eQVzz of −5.43 mm/s, from Vzz = −2.78 along c and η = 0, with Vzz in 10²¹ V/m².", "No quadrupole coupling is given as a value, since the f shell may be partly filled, and this calculation can't be relied on for which of its orbitals are filled.", "No hyperfine field is given, since at Np it usually comes mostly from the 5f electrons' orbital moment, which needs spin–orbit coupling.", "The remaining notes are on the crystal's structure and ground state.", "The electrons with a U may settle in several states, and this is the lowest that a search found in this cell."]}, "run_times": {"this_property": ["r²SCAN single point, 2 runs (8 atoms, spin-polarised): 33 s (50 k-points) and 63 s (196 k-points) on 4 vCPUs (Intel Xeon).", "r²SCAN single point with electric field gradients (8 atoms, 196 k-points, spin-polarised, 800 eV cutoff): 5.6 min on 4 vCPUs (Intel Xeon).", "Together these used 29 vCPU-minutes."]}}